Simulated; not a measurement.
{"formula": "LiSrMoF6", "space_group": "P312", "property": "magnetocrystalline anisotropy and orbital moments", "method": {"name": "r²SCAN with spin–orbit coupling, in the projected form, by second variation", "program": "dft", "known_error": "On insulators with first-row d³ or high-spin d⁵ ions in our tests, it missed the measured anisotropy by up to 0.35 meV per magnetic atom. On eight of those in the DFT code, second variation missed by up to 0.13 meV, which was half of that crystal's measured value, and gave the wrong sign for one with a tiny anisotropy. r²SCAN has no unique form for spins that can tilt. On 60 random magnets with small cells, in the DFT code but with older PAW data and coarser k-meshes, the spin–orbit part in its multicollinear form, which we trust less, differed from the projected form's by a median of 21%, and had the other sign for 6. In the projected form, second variation came within 10% of self-consistent runs for 56 of the 58 of those that had both."}, "notes": ["These values belong to the calculated collinear order, which may well not be the real one, and another order would have others.", "The anisotropy field is 2K/M, the magnetic hardness is √(K/μ₀M²), and the bound on the energy product is for a coercivity as large as that field.", "With 4d and 5d ions we have set three insulators against measurements, whose sizes are uncertain by a factor of two or three. For SrRu₂O₆ and NaOsO₃ r²SCAN gave the measured easy axis, but a smaller size, by up to about five times, or fifteen with canting left out. For (NH₄)₂ReF₆, with rubidium standing in for its ammonium, it gave about twice the size that a powder's susceptibility suggests, and the other sign.", "The anisotropy is for 0 K, and includes the dipolar energy. We haven't tested the orbital moments against measurements.", "The remaining notes are on the crystal's structure and ground state.", "The gap in r²SCAN+U may be too narrow, but a U on Mo or W can also open a gap in a crystal that is really a metal.", "r²SCAN+U can choose the wrong magnetic order, or give one to a crystal that really has none."], "caution": "The crystal's structure or ground state is in some doubt; see the notes after the results.", "structure": {"cell": {"a": 5.34, "c": 5.265}, "sites": [["Li", "1a", 0, 0, 0], ["Sr", "1d", "1/3", "2/3", 0.5], ["Mo", "1e", "2/3", "1/3", 0], ["F", "6l", 0.3308, 0.0222, 0.7865]], "relaxed_in": "r²SCAN+U (U = 2.7 eV on Mo)", "starting_structure": "a calculated one from the Alexandria database"}, "values": {"anisotropy_constant_MJ_per_m3": 0.53, "anisotropy_energy_meV_per_magnetic_atom": 0.43, "easy_axis": "c", "direction_is_clear_of_the_known_error": true, "anisotropy_field_T": 5.0, "magnetic_hardness_parameter": 3.04, "bound_on_the_energy_product_kJ_per_m3": 14, "spin_magnetisation_T": 0.27, "orbital_moments_μB": {"spins along c": {"Mo": -0.071}, "spins along [1 −1 0]": {"Mo": -0.066}}}, "ground_state": {"method": "r²SCAN+U", "program": "dft", "energy_above_hull_meV_per_atom": 4, "magnetic_order": "ferromagnetic", "kind_of_order_is_decided_in_this_method": false}, "notes_on_the_results": {"notes": ["Spin–orbit coupling is added to the collinear state by second variation. In r²SCAN the spin moments within atomic spheres are Mo 1.73, F 0.04 μB. This calculation leaves out the U, so its moments and gap differ from the ground state's. Without spin–orbit coupling, and on a rough k-mesh, the gap is about 3.1 eV.", "The easy axis is c. Spins at right angles to it, along [1 −1 0], cost 0.43 meV per magnetic atom more, so K = 0.53 MJ/m³.", "In meV per magnetic atom, the energy along [1 −1 0] less that along c is made of +0.43 from spin–orbit coupling in second variation and +0.00 from the dipolar fields between the atoms (without a sample's shape). Half the change in each element's spin–orbit energy is Li +0.00, Sr +0.00, Mo +0.43, F +0.00. That splits what two elements cause together equally between them, and would add up to the first part if second order were exact.", "Orbital moments are means over a site's atoms, projected on orthogonalised (Löwdin) atomic orbitals, in second variation, and positive where parallel to the atom's spin.", "The dipolar part is summed over the spin density of the run without spin–orbit coupling. It leaves out each atom's field on itself, taking an atom to be all the points that lie nearest to it.", "In its projected form, r²SCAN sees the spin density only along the direction that is being tested, so a tilt of the spins away from that direction has no exchange field.", "The finest k-mesh has 648 points, with a smearing of 0.05 eV. The directions are compared by their free energies at that smearing. The PAW data and the cutoff, of 627 eV, are the defaults of the DFT code.", "The remaining notes are on the crystal's structure and ground state.", "The magnetic order is undecided, since the lowest states are too close to rank with confidence.", "The gap depends on the order: in r²SCAN+U and on the same k-points, another state, with opposed spins and no net moment, has a gap that is 0.14 eV wider."]}, "run_times": {"this_property": ["r²SCAN single point (9 atoms, 81 k-points, spin-polarised): 17 s on 4 vCPUs (Intel Xeon).", "NumPy and SciPy, dipolar sum over the spin density: 8 s on 4 vCPUs (Intel Xeon).", "r²SCAN single point with force-theorem magnetic anisotropy, continued from the converged state (9 atoms, 81 k-points, 648-point k-mesh for the non-self-consistent bands, spin-polarised): 1.7 min on 4 vCPUs (Intel Xeon).", "Together these used 8.5 vCPU-minutes."]}}